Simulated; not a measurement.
{"formula": "Na3Y2MnS6", "space_group": "C2/m", "property": "magnetic ground state among collinear orders", "method": {"name": "r²SCAN", "program": "dft", "known_error": "On insulators without a U in our tests, it told rightly whether a magnet has a net moment or is an antiferromagnet in 124 of 135, missed measured ordered moments by 0.4 μB on average, and gave an order to 9 of 22 that really have none. Its competing phases and elements may have used any of our builds. Put on one zero, their energies agreed within 0.13 meV per atom in nine of ten, but about one magnetic run in fifty ended in another state."}, "notes": ["The moments are spins alone, and a site's is that within a sphere whose radius is about 0.4 of its atom's shortest bond.", "A label such as S1 counts that element's sites, in the structure's order."], "caution": "Some of these results are doubtful; see the notes after them.", "values": {"magnetic_order": "ferromagnetic", "kind_of_order_is_decided_in_this_method": false, "net_moment_μB_per_formula_unit": 4.0, "magnetisation_T": 0.18, "site_moments_μB": {"Mn": 3.8, "S1": -0.06}, "list_of_orders": [{"order": "parallel spins", "energy_meV_per_magnetic_atom": 0}, {"order": "spins opposed in none of the Mn–Mn pairs at 6.65 Å, all at 6.71 Å and all at 6.96 Å", "energy_meV_per_magnetic_atom": 0.6}, {"order": "spins opposed in none of the Mn–Mn pairs at 6.65 Å, none at 6.71 Å and all at 6.96 Å", "energy_meV_per_magnetic_atom": 1.5}, {"order": "spins opposed in all of the Mn–Mn pairs at 6.65 Å, half at 6.71 Å and none at 6.96 Å", "energy_meV_per_magnetic_atom": 2.0}]}, "structure": {"cell": {"a": 6.648, "b": 11.666, "c": 6.96, "beta": 108.19}, "sites": [["Na", "2a", 0, 0, 0], ["Na", "4g", 0, 0.3319, 0], ["Y", "4h", 0, 0.1692, 0.5], ["Mn", "2d", 0, 0.5, 0.5], ["S", "4i", 0.2707, 0, 0.7092], ["S", "8j", 0.2368, 0.3412, 0.7276]], "relaxed_in": "r²SCAN", "starting_structure": "a calculated one from the Alexandria database"}, "ground_state": {"method": "r²SCAN", "program": "dft", "energy_above_hull_meV_per_atom": 53}, "notes_on_the_results": {"notes": ["By their coarse meshes of k-points, the list's energies can be several meV off.", "The magnetic order is undecided, since the lowest states are too close to rank with confidence. One of them has opposed spins and no net moment, and the values are for another.", "This is the lowest state found from six collinear starts. The list's distances and energies, per Mn, are from rougher runs with fewer k-points, on the structure relaxed from parallel spins. With the full k-points, and relaxed only where that promised a gain, the best other state lies 0.6 meV per Mn higher. The gap depends on the order: in r²SCAN and on the same k-points, another state, with opposed spins and no net moment, has a gap of 0.26 eV. The list leaves out further states, from +2.7 up.", "Calculated moments can open a gap as narrow as this crystal's in one that is really a metal, as r²SCAN's do in TaSe₂, though a real gap may also be wider."]}}